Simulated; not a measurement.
{"formula": "CuZn2Ga", "space_group": "Pmmn", "property": "relaxed structure and formation energy", "method": {"name": "r²SCAN", "program": "dft", "known_error": "On alloys and other crystals with few anions or none in our tests, it missed measured formation enthalpies by 0.05 eV per atom and volumes by 1.5% on average. Its competing phases and elements may have used any of our builds. Put on one zero, their energies agreed within 0.13 meV per atom in nine of ten, but about one magnetic run in fifty ended in another state."}, "notes": ["The hull is built from a list of measured and predicted phases of these elements, in the same method. Most of those were relaxed by a learned potential and then loosely by DFT, which in a few left the potential's cell as it was.", "In our tests the cohesive energies of 22 transition metals missed by 0.4 eV per atom on average, and a compound carries its elements' errors in proportion.", "The states at the Fermi level are averaged over about 0.1 eV.", "The formation energy is relative to fcc Cu, hcp Zn and α-Ga.", "Our list of phases has no other structure of this formula, so none was compared."], "values": {"formation_energy_eV_per_atom": -0.007, "energy_above_hull_meV_per_atom": 80, "cohesive_energy_eV_per_atom": 2.43, "band_gap_eV": 0.0, "states_at_fermi_level_per_eV_per_atom": 0.22, "unenhanced_sommerfeld_coefficient_mJ_per_K2_per_mol_of_atoms": 0.51, "density_g_per_cm3": 7.85, "volume_Å3_per_atom": 13.96, "magnetic_order": "none", "dimensions_of_bonding": 3, "is_polar": false, "nearest_neighbours_Å": {"Cu–Zn": 2.56, "Cu–Ga": 2.66}, "neighbours": {"Cu": "8 Zn (4 at 2.56, 2 at 2.66 and 2 at 3.06 Å) and 4 Ga (2 at 2.66 and 2 at 2.70 Å) [anticuboctahedron]", "Zn": "4 Cu (2 at 2.56, 1 at 2.66 and 1 at 3.06 Å), 4 Zn (1 at 2.58, 1 at 2.67 and 2 at 2.68 Å) and 4 Ga (2 at 2.67, 1 at 2.71 and 1 at 3.05 Å) [anticuboctahedron]", "Ga": "4 Cu (2 at 2.66 and 2 at 2.70 Å) and 8 Zn (4 at 2.67, 2 at 2.71 and 2 at 3.05 Å) [anticuboctahedron]"}, "shortest_distances_of_other_pairs_Å": {"Ga–Ga": 3.6, "Cu–Cu": 3.97}, "lowest_mixture_of_other_formulas": [{"formula": "Cu17Zn35", "space_group": "P1", "share_of_atoms": 0.743, "formation_energy_eV_per_atom": -0.115, "structure_is_from": "the Materials Project"}, {"formula": "Ga", "share_of_atoms": 0.236}, {"formula": "CuGa2", "space_group": "Fm-3m", "share_of_atoms": 0.021, "formation_energy_eV_per_atom": -0.099, "structure_is_by_analogy": true}], "energy_above_that_mixture_meV_per_atom": 80}, "structure": {"origin_choice": 2, "cell": {"a": 4.171, "b": 5.252, "c": 5.099}, "sites": [["Cu", "2a", 0.25, 0.25, 0.2091], ["Zn", "4e", 0.25, 0.0041, 0.665], ["Ga", "2b", 0.25, 0.75, 0.1282]], "relaxed_in": "r²SCAN", "before_relaxation": {"source": "a calculated one from the Alexandria database", "space_group": "P2_1/m", "cell": {"a": 4.203, "b": 5.325, "c": 5.285, "beta": 92.43}, "sites": [["Cu", "2e", 0.2439, 0.25, 0.2151], ["Zn", "4f", 0.2527, 0.0045, 0.6618], ["Ga", "2e", 0.7543, 0.25, 0.8779]]}}, "notes_on_the_results": {"notes": ["DFT reaches this structure both by itself and after a learned potential has taken the relaxation's first steps. No distortion of lower symmetry was looked for, except any that an order of spins or orbitals brings, so the crystal may be unstable against one.", "The crystal's relaxation began in space group P2_1/m with 8 atoms in the primitive cell, and ended within 0.03 Å of the higher symmetry of space group Pmmn.", "The CuGa₂ in the mixture lies 21 meV per atom below a measured form, which is in space group P4/mmm (COD 1524302).", "No lower state came from starting with parallel spins."]}, "run_times": {"relaxation_and_ground_state": ["The learned potential PET-MAD, first guess at the structure, which DFT may not use (8 atoms): 15 s on 4 vCPUs (AMD EPYC).", "r²SCAN single point, 5 runs (8 atoms): from 10 s (72 k-points, spin-polarised) to 17 s (300 k-points, spin-polarised, light settings) on 4 vCPUs, summing to 67 s.", "r²SCAN relaxation, 3 runs (8 atoms): from 10 s (350 k-points, 8 steps) to 26 s (756 k-points, 8 steps) on 16 vCPUs (AMD EPYC), summing to 49 s.", "r²SCAN relaxation (8 atoms, 120 k-points, 7 steps): 22 s on 4 vCPUs (Intel Xeon).", "r²SCAN single point with band energies (8 atoms, 384 k-points, bands at 536 k-points): 9 s on 16 vCPUs (AMD EPYC).", "Together these used 22 vCPU-minutes."]}}